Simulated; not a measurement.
{"formula": "BaSr2GaO4F", "space_group": "I4/mcm", "property": "point defect", "of": {"defect": "Cl on O's site"}, "method": {"name": "r²SCAN supercell at one k-point, searched from several starting structures in PBEsol, relaxed in VASP, given its energies by single points in our DFT code, corrected for its size, and set against HSE06's band edges", "program": "VASP 6.6.1 for the supercells' structures, with our DFT code for their energies, our DFT code for the band edges and the permittivity, and pydefect 0.10.1 for the correction", "known_error": "Twenty donors' levels were 0.15 eV from measured ones on average, but the seven deeper than 0.1 eV were 0.4 off and the worst 1.4; formation energies were 0.5 eV off for Schottky and Frenkel pairs, nearly all in halides, and a like calculation of neutral oxygen vacancies was 0.8 eV off. All those tests but the oxygen vacancies' had VASP's energies for the supercells, and not our DFT code's. The cells weren't relaxed again in our DFT code, which would usually change the energies only slightly."}, "notes": ["Charges from +1 to −1 were calculated, in a supercell of 72 atoms whose images lie 9.8 Å apart. There, at one mean-value k-point, away from Γ, VASP relaxed ten defect structures with PBEsol, and then, with r²SCAN, the best at each charge that the defect held. A relaxation stops, often at its first step in the second functional, once it is predicted to gain under 4 meV more in the first or 8 meV in the second, and that gain is counted. One that runs out of steps may have up to 50 meV left. The size correction (after Kumagai and Oba) uses a static permittivity of 13.5 to 14.7 by axis.", "The remaining notes are on the crystal's structure and ground state.", "The gap in r²SCAN is typically 20 to 30% too narrow, by our tests."], "caution": "Some of these results are doubtful; see the notes after them.", "values": {"host_band_gap_eV": 5.73, "stable_charges": null, "transition_levels": [{"charges": "+1/0", "above_valence_band_eV": null, "below_conduction_band_eV": null}, {"charges": "0/-1", "above_valence_band_eV": null, "below_conduction_band_eV": null}], "formation_energy_with_fermi_level_at_valence_band_top_eV": {"+1": -1.32, "0": null, "-1": 8.59}, "formation_energy_with_fermi_level_in_mid_gap_eV": 1.55, "growth_for_these_energies": {"favours_the_defect": "most", "chemical_potentials_from_elements_at_0_K_eV": {"Cl": -3.36, "O": -3.92}, "in_equilibrium_with": ["solid SrGa₄ from the Materials Project", "solid SrO from the Materials Project", "solid Ba₄OCl₆ from the Materials Project", "solid SrClF from the Materials Project", "solid Sr₄OCl₆ from the Materials Project"]}, "unpaired_electrons": {"+1": 0, "0": 1, "-1": 0}}, "structure": {"cell": {"a": 6.904, "c": 11.427}, "sites": [["Ba", "4a", 0, 0, 0.25], ["Sr", "8h", 0.1676, 0.6676, 0], ["Ga", "4b", 0, 0.5, 0.25], ["O", "16l", 0.1432, 0.6432, 0.3577], ["F", "4c", 0, 0, 0]], "relaxed_in": "r²SCAN", "starting_structure": "a calculated one from the Materials Cloud three-dimensional crystals database, as copied in the data set Massive Atomic Diversity"}, "ground_state": {"method": "r²SCAN", "program": "our DFT code", "energy_above_hull_meV_per_atom": 0, "magnetic_order": "none"}, "notes_on_the_results": {"notes": ["Aligned by the mean electrostatic potential, HSE06's valence-band top lies 0.79 eV below r²SCAN's, and its conduction-band bottom 0.20 eV above r²SCAN's, whose gap is 4.75 eV with the supercell's settings. Unless it is said below, a deep level stays put while those edges move, so its depth changes by that edge's shift.", "The formation energies and levels are from single points in our DFT code with r²SCAN, at the same k-point, on the structures that VASP relaxed: the perfect cell's and the defect's at charges of +1, 0 and −1, and also as the trapped electron distorts it. The elements' energies are our DFT code's too, as the chemical potentials are. The structures, the spins, the orbitals that decide which states count and the relaxation that follows a capture are VASP's. So are r²SCAN's own gap and band edges above.", "The charges' crossing (+1/−1) lies 4.96 eV above the valence-band top.", "At a charge of +1, it has 1 Ga at 2.31 Å, 3 Sr at 2.73 to 2.99 Å and 2 Ba at 3.01 Å, where O had 1 Ga at 1.86 Å, 3 Sr at 2.46 to 2.70 Å and 2 Ba at 2.93 Å, and lies 0.3 Å off the site. At a charge of −1, it has 1 Ga at 2.63 Å, 3 Sr at 2.67 to 2.90 Å, 4 O at 2.87 to 3.13 Å, 2 Ba at 2.98 Å and 2 F at 3.14 Å, where O had 1 Ga at 1.86 Å, 3 Sr at 2.46 to 2.70 Å, 4 O at 2.80 to 3.23 Å, 2 Ba at 2.93 Å and 2 F at 3.11 Å, and one Ga atom has moved 0.7 Å away from the defect's site. At a charge of 0 the defect has the localised electron. 36% of its orbital is on one Ga, with 44% in all on four O nearby. The Ga's 3 bonds to O, of 1.81 Å, lengthen by between 0.09 and 0.12 Å, and its bond to Cl, of 2.31 Å, lengthens by 0.22 Å. The Ga moves 0.36 Å relative to those neighbours.", "The following capture's numbers are only for information, and aren't settled, since the energy of one of its two charges isn't. At a charge of 0 the defect can capture a hole from the valence-band top, which frees 4.43 eV. The atoms then move, by 3.1 amu^½ Å in mass-weighted distance, and give 1.73 eV to phonons, so the emission peaks at 2.70 eV. Of that relaxation, 0.36 eV is the correction for the cell's size, mostly for the ions' polarisation beyond it. The motion and its forces are only those within the cell. By the forces that set off that motion, the phonons' mean energy is 53 meV, and so the Huang–Rhys factor is 33. That makes the band 0.71 eV wide at half its height in the cold, and 0.81 eV at 300 K. The two states' parabolas cross 1.1 eV up, which is the classical barrier to capture without light. Any error in HSE06's gap passes into these energies.", "At a charge of 0 the electron is loosely trapped. In our tests such ones came out up to 1.1 eV deeper than in HSE06, so that charge's energy and levels aren't settled.", "These numbers aren't settled, and are only for information. The charges that came out stable are +1, 0 and −1. With the Fermi level at the valence-band top, the formation energy came out at 3.11 eV at a charge of 0. A localised carrier's energy is from an orbital of the distorted cell without it, and moves with its band edge from r²SCAN to HSE06. Counted from the valence-band top, the runs put the level (+1/0) at 4.43 eV and the level (0/−1) at 5.48 eV.", "Cl₂, F₂ and O₂ are taken as no richer than at 1000 K and 1 bar, and all else is at 0 K. With the Fermi level less than 1.32 eV above the valence-band top its energy is below zero, so it would form until it had pushed the Fermi level back. The supercell's shape and volume were held, and the strain around this Cl reaches its images, so the formation energies may be too high or too low.", "Only the nearest neighbours are listed, so longer bonds may be left out. HSE06 often makes so wide a gap too narrow, by a few tenths of an eV or, in the widest, by over 2 eV, so levels may lie further from one edge or both than is given, and one just inside the true gap may be missed. The edges' error also passes into the formation energies of charged states, and of those with a shallow or localised carrier."]}, "run_times": {"this_property": ["Our DFT code, r²SCAN single point, 6 runs: from 5 s (18 atoms, 32 k-points) to 55 s (72 atoms, 1 k-point, spin-polarised) on 4 vCPUs (Intel Xeon), summing to 3.2 min.", "Our DFT code, HSE06 single point with band energies (18 atoms, 3×3×3 k-mesh, bands at 1 k-point): 40 s on 16 vCPUs (AMD EPYC).", "Our DFT code, r²SCAN single point with band energies, 2 runs (18 atoms, 75 k-points): 12 s (bands at 4 k-points) and 25 s (bands at 14 k-points) on 4 vCPUs.", "Our DFT code, r²SCAN DFPT Γ-point phonons, permittivity and Born charges with their ground state (18 atoms, 32 k-points, further k-points of its own for the field's response): 28 s on 16 vCPUs (AMD EPYC).", "pydefect, finite-size charge corrections, 15 runs: 2 to 3 s each on 4 vCPUs, summing to 32 s.", "Its runs, timed or not, include those on the perfect crystal, and any on an element, but not those behind its hull of competing phases."]}}